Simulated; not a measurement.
{"title": "Selective deposition: HfCl₄ [hafnium tetrachloride] on a layer of the inhibitor SiMe₃(NMe₂) [(dimethylamino)trimethylsilane] on amorphous MoO₃ with 4.1 OH per nm² (a model of molybdenum's native oxide)", "layer": {"each_molecule_binds_by": "SiMe₃(NMe₂) + H* → SiC₃H₉* + C₂H₇N", "molecules_in_the_full_cell": 4, "molecules_per_nm2": 2.7, "note": "The layer is taken as given here, whether or not it would form and last at a process's temperature."}, "notation": "A star marks what is bound to the surface, and an inhibitor's group is written as its formula in square brackets.", "series": [{"series": "Selective deposition: HfCl₄ [hafnium tetrachloride] on a layer of SiMe₃(NMe₂) [(dimethylamino)trimethylsilane] on each surface", "what_changes": "the surface"}, {"series": "Selective deposition: each precursor on a layer of SiMe₃(NMe₂) [(dimethylamino)trimethylsilane] on amorphous MoO₃ with 4.1 OH per nm² (a model of molybdenum's native oxide)", "what_changes": "the precursor"}, {"series": "Selective deposition: HfCl₄ [hafnium tetrachloride] on a layer of each inhibitor on amorphous MoO₃ with 4.1 OH per nm² (a model of molybdenum's native oxide)", "what_changes": "the inhibitor"}], "method": {"slab": "The slab is a free film of fixed area, which a learned potential quenched from the melt, gave three split water molecules on top, and annealed. r²SCAN+rVV10 then relaxed it, and found no lower form in three anneals of 2 ps from 600 K. Its lower part is held, and its back is bare. Learned potentials proposed the layer's packing. For this record DFT relaxed all but the 43 held atoms of the slab's 153 (Mo₂₄Si₄C₁₂H₃₈O₇₅), in a periodic cell of 13.00 by 13.00 Å at 120° (1.46 nm²) that is 30 Å high. Those atoms and that height are the full layer's.", "dft": "Plane-wave PAW DFT, with a cutoff of 540 eV (around which the plane waves fade out), the Γ point alone, Gaussian smearing of 0.01 eV and a dipole correction. Each gas is one molecule in a box, at the same cutoff. Structures were converged on r²SCAN+rVV10's own forces, to 0.05 eV/Å, or at worst 0.1, unless a doubt says otherwise, by our optimiser, in which a learned potential only chooses the next point. Each energy is then a single point with a search for lower electronic states, magnetic ones included. The values in HSE06-D3(BJ), optB88-vdW, rev-vdW-DF2 and ωB97M-V are such single points on r²SCAN+rVV10's structures, and not those methods' own minima or saddles.", "search": "The structures were proposed by the potential PET-MAD (PET-MAD-S 1.6, learned from r²SCAN without spin), with D3(BJ) added. For binding, the whole precursor was dropped on the layer from up to 32 starts, and the lowest were briefly annealed with the layer. A reaction's own start counts as bound too, unless the potential's way in to it has a hump that would hinder it. A lower start behind such a hump is noted, or listed as a reaction if it binds by over 1.8 eV. Each search's energies count from the lowest, in DFT, of a few forms of the layer alone, among them any lower one that it had itself made. These reactions were searched, unless a note says otherwise: the sort that is fastest on the clean face and up to two others, at the roomiest places that the layer leaves, and the likeliest of a few sorts of attack on the inhibitor. For each, the precursor was lowered into the layer from up to 32 starts, held with its bonds half made, and annealed. The lowest structures were climbed to saddles, or scanned along those bonds. Where the top was low, the precursor was also drawn back out by stages, to look for a higher point on its way in. DFT then converged the best path's top and its products, but didn't follow the path between them. A saddle has a negative curvature in DFT along the reacting bonds, and may have soft unstable motions besides. Where none was reached, the top is a structure that springs held, without the springs' energy, which can lie above or below the true saddle. Where the way in has a top too, the values are for the one whose free energy at 500 K is estimated to be higher, and each rate takes whichever is higher by its own method and temperature. A second learned potential also annealed some of the best structures, and its structure is used where DFT found that clearly lower. A lower pose or path, or another reaction altogether, may exist.", "states": "All of these are r²SCAN+rVV10's, unless a key names another method. An atom's number is its place in the cell, and a bonded neighbour is any atom within about 1.3 times the sum of the covalent radii, which at a saddle can be a mere contact. Energies count from the surface before the step, with any arriving gas far away. A slab's gap and edges are those of the whole thin slab at its k-points, surface states and underside included, so they aren't the material's own. The dipole is the whole cell's, and is positive where its positive end is on top. The room above a site is the mean distance to the inhibitors' nearest heavy atom from points 1.5, 3 and 4.5 Å above it, each counted up to 6 Å. Positions are those of the precursor and the atoms that hold it, with the vacuum along +z.", "rates": "Rates are by transition-state theory, from each named method's energies on r²SCAN+rVV10's structures, with a value for each temperature. The spread is the range of the methods' logarithms. rev-vdW-DF2 and optB88-vdW are close kin, so their agreement shows little. Gases are ideal, with their translation, rigid rotation, symmetry number and spin. Calculated vibrations are r²SCAN+rVV10's harmonic ones, of the whole molecule and of the surface's light atoms that it engages. A small imaginary one counts as real, and any under 50 cm⁻¹ is raised to that. Vibrations from the clean face are r²SCAN+rVV10's harmonic ones for the same sort of state without the inhibitor, so they leave out any entropy that crowding takes. Estimated vibrations come from a rule of ours, which turns a gas's rigid motions into soft vibrations and is fitted to calculated ones, so their prefactors are only typical ones. On 919 calculated states, most of them outside that fit, it misses the free energy's thermal part by 12% on average (about 13-fold in a rate at 280 °C), and by far more with bulky ligands, so it's shifted to match a like calculated state where there is one. Every site is taken to cover 0.2 nm², to match the calculated one, to ignore its neighbours and to trap each molecule that strikes it while it's empty. Desorption follows from that by detailed balance. “At once” marks a constant over kT/h, about 10¹³ s⁻¹, where this theory fails and no spread is given. A reaction's rate is how fast an unreacted site is converted for good, if that were its only reaction. A product can fall back until its by-product leaves, or until a further step uses it up, which is assumed to take a second. Only the time that a site spends unreacted is counted, so a rate can exceed that step's. The rate includes the wait for a molecule, so it can't exceed the collisions, and methods that all reach that limit may still differ on the barrier. Tunnelling, other conformers and a weakly bound molecule's free gliding are left out, so the spread isn't the whole error. These are single steps on an ideal face, and not rates of growth."}, "known_errors": ["This method's transition states missed our check against measurements: r²SCAN+rVV10 put 18 of 19, mostly of small molecules on silicon and metals, lower against the gas than experiments do, and was off by 0.38 eV on average (76% of their mean size, or 3.7 decades in a rate at 250 °C), and rev-vdW-DF2 by 0.30 eV (59%). A second check judged r²SCAN+rVV10's mean errors by pass marks that we fixed beforehand. Its measurements are mostly of small molecules, and its desorptions mostly of weakly bound ones, near 200 K. The 55 free-energy barriers to desorption from metals were 22% off, mostly too high, which passes, but is no better than guessing one value for all (rev-vdW-DF2 was 30% off, mostly too low, and misses). Without Au and Ag r²SCAN+rVV10's error is 32%, which would miss. The 31 on bare oxides and graphite were 18% off, which passes (rev-vdW-DF2 was 29% off, and misses). The 20 prefactors of desorption were 1.5 decades off, mostly too high, which only just passes, but is no better than guessing one value for all. The 16 free-energy barriers to a first reaction on metals were 26% off, mostly too low, which misses (rev-vdW-DF2 was 26% off, mostly too low, and misses). The 14 free-energy barriers to a layer's decomposition on metals were 51% off, mostly too high, which misses, and is no better than guessing one value for all (rev-vdW-DF2 was 50% off, and misses). The worst was four times too high, in a perfect layer that left its fragments no free site, and 3 more layers gave no value. The 10 chances that a precursor reacts at a collision were 4.2 decades off, too high in 8, which misses, and is no better than guessing one value for all (rev-vdW-DF2 was 4.0 decades off, too high in 8, and misses). About half of those references are our estimates from the dose that saturates a face, whereas the calculation is for its best site. The 12 chances that H₂ or CH₄ reacts at a collision with a metal were 1.6 decades off, too high in 12, which passes (rev-vdW-DF2 was 1.0 decades off, too high in 10, and passes). The 43 full layers' densities were 27% off, which misses. On metals the outcome was right for 42 of 43 molecules that react on heating, and 18 of 27 that leave whole, which misses. Another 5 of its slowest cases hadn't ended. No rate was checked for a precursor of Mo, Ru or Hf, on a native oxide, or for any precursor on a layer.", "The layer is one packing in a small periodic cell, on an ideal slab, and a missing molecule repeats in every cell. A real layer has a range of gaps, and boundaries and dirt, and can spread aside to make room. A co-reactant can also change it, as by hydrolysing a silane's remaining ligands. So these numbers don't say whether a real film grows. No barrier in a layer has been checked against a measurement.", "Forty cases on layers were searched again, from another seed and with twice the effort. In r²SCAN+rVV10, 76 bound states moved by 0.06 eV on average (5% of the binding), and three were lower by 0.2 to 0.9 eV. 126 reactions' tops moved by 0.15 eV (13% of their mean distance from the gas's level): 12 were lower by 0.2 to 1.3 eV, and 14 higher by 0.2 to 1.0. So the fastest rate at 250 °C moved over a hundredfold on 17 of 75 faces. Both searches share their potentials and their rules for sites, and can miss the same path.", "Outside the rates, energies are electronic ones, extrapolated to no smearing, with no zero-point, thermal or entropy terms and no spin–orbit coupling. They hold for this slab and coverage, and the slab's size wasn't varied for this case.", "These are calculated steps on ideal slabs, and no forecast of whether or where a film grows, even where the methods agree. A rule that we built on such steps called 22 of 50 published cases of selective deposition rightly (44%), where always saying “no selectivity” gets 25."], "doubts": ["This is one patch of 1.5 nm² of one glass, whose sites differ from each other and from other patches'. It has a hollow about 5 Å deep. All of its Mo is Mo(VI), where a real native oxide has lower oxides and the metal beneath it, which can take or give electrons."], "on_the_full_layer": {"doubts": ["Some of these results are doubtful; see the notes after them."], "the_layer_alone": {"room_above_the_roomiest_site_Å": 3.5, "gap_eV": {"r²SCAN+rVV10": 2.3, "HSE06-D3(BJ)": 3.18}, "band_edges_from_the_vacuum_eV": {"r²SCAN+rVV10": {"highest_filled": -6.7, "lowest_empty": -4.41}, "HSE06-D3(BJ)": {"highest_filled": -7.37, "lowest_empty": -4.19}}, "dipole_e_Å": 1.48}, "binding": {"value": {"quantity": "adsorption energy of the whole precursor, which is negative where it binds", "eV": {"r²SCAN+rVV10": -1.0, "HSE06-D3(BJ)": -0.94, "optB88-vdW": -1.04, "rev-vdW-DF2": -0.76, "ωB97M-V": -1.1}, "agreement": "The slab's 5 methods with dispersion agree on the sign, and span 0.34 eV, or 34% of r²SCAN+rVV10's value."}, "held_by": "bonding of its Hf to the face's O", "shortest_distances_Å": {"its Hf to the face's O": 2.11}, "height_of_its_Hf_above_the_undisturbed_layer's_highest_heavy_atom_Å": 0.3, "bader_charge_of_the_bound_molecule_e": -0.07, "notes": ["HSE06-D3(BJ)'s values are less sure, since the program warned of the bound precursor and the layer alone (dispersion reference change)."]}, "reactions": [{"sort": "exchange of its Cl with the face's O–H", "equation": "O–H* + HfCl₄ → O–HfCl₃* + HCl"}, {"sort": "an attack across the Si–O bond that anchors the inhibitor", "equation": "O–[C₃H₉Si]* + HfCl₄ → O–HfCl₃* + [C₃H₉Si]Cl"}], "not_searched": ["The clean face's reaction HfCl₄ → HfCl₃* + Cl* wasn't searched here."], "rates": {"celsius": [150, 250, 350], "gas_pressure_Pa": 10, "log10_collisions_with_a_site_per_second": [4.2, 4.1, 4.1], "the_whole_molecule": {"vibrations": "estimated", "entropy_of_adsorption_J_per_mol_K_at_250_C_and_1_bar": -190, "desorption": {"log10_prefactor_per_second_at_250_C": 17.8, "arrhenius_activation_energy_eV_at_250_C": {"r²SCAN+rVV10": 1.0, "rev-vdW-DF2": 0.76, "optB88-vdW": 1.04, "HSE06-D3(BJ)": 0.94, "ωB97M-V": 1.09}, "log10_rate_constant_per_second": {"r²SCAN+rVV10": [5.9, 8.2, 9.7], "rev-vdW-DF2": [8.8, 10.5, 11.7], "optB88-vdW": [5.4, 7.8, 9.4], "HSE06-D3(BJ)": [6.6, 8.8, 10.2], "ωB97M-V": [4.8, 7.3, 9.0], "spread": [4.0, 3.2, 2.7]}}, "log10_share_of_sites_taken_if_it_did_not_react": {"r²SCAN+rVV10": [-1.8, -4.1, -5.7], "rev-vdW-DF2": [-4.6, -6.4, -7.6], "optB88-vdW": [-1.3, -3.7, -5.3], "HSE06-D3(BJ)": [-2.4, -4.6, -6.1], "ωB97M-V": [-0.7, -3.2, -4.9], "spread": [3.9, 3.2, 2.7]}}, "reactions": [{"equation": "O–H* + HfCl₄ → O–HfCl₃* + HCl"}, {"equation": "O–[C₃H₉Si]* + HfCl₄ → O–HfCl₃* + [C₃H₉Si]Cl, where the inhibitor's group is in square brackets", "vibrations": "estimated", "over_its_transition_state_from_the_bound_molecule": {"log10_prefactor_per_second_at_250_C": 13.1, "log10_rate_constant_per_second": {"r²SCAN+rVV10": [-5.2, -1.7, 0.6], "rev-vdW-DF2": [-4.7, -1.3, 1.0], "optB88-vdW": [-5.1, -1.6, 0.8], "HSE06-D3(BJ)": [-7.0, -3.2, -0.5], "ωB97M-V": [-6.3, -2.6, 0.0], "spread": [2.3, 1.9, 1.5]}}, "log10_rate_per_site_per_second_if_it_were_the_only_reaction": {"r²SCAN+rVV10": [-7.0, -5.8, -5.0], "rev-vdW-DF2": [-9.3, -7.7, -6.6], "optB88-vdW": [-6.4, -5.3, -4.6], "HSE06-D3(BJ)": [-9.4, -7.8, -6.7], "ωB97M-V": [-7.0, -5.7, -4.9], "spread": [3.0, 2.5, 2.1]}}]}, "notes_on_the_results": {"doubts": ["D3's coefficients for Mo switch near these structures, by a step of about 0.17 eV for each such atom, so HSE06-D3(BJ)'s values are less sure."]}}, "on_the_layer_with_one_molecule_missing": {"doubts": ["Some of these results are doubtful; see the notes after them."], "the_layer_alone": {"room_above_the_roomiest_site_Å": 3.6, "gap_eV": {"r²SCAN+rVV10": 2.31, "HSE06-D3(BJ)": 3.18}, "band_edges_from_the_vacuum_eV": {"r²SCAN+rVV10": {"highest_filled": -7.13, "lowest_empty": -4.82}, "HSE06-D3(BJ)": {"highest_filled": -7.79, "lowest_empty": -4.61}}, "dipole_e_Å": 1.19}, "binding": {"value": {"quantity": "adsorption energy of the whole precursor, which is negative where it binds", "eV": {"r²SCAN+rVV10": -1.18, "HSE06-D3(BJ)": -1.09, "optB88-vdW": -1.28, "rev-vdW-DF2": -0.97, "ωB97M-V": -1.24}, "agreement": "The slab's 5 methods with dispersion agree on the sign, and span 0.31 eV, or 26% of r²SCAN+rVV10's value."}, "held_by": "bonding of its Hf to the face's O", "shortest_distances_Å": {"its Hf to the face's O": 2.19}, "height_of_its_Hf_above_the_undisturbed_layer's_highest_heavy_atom_Å": -1.5, "bader_charge_of_the_bound_molecule_e": -0.04, "notes": ["HSE06-D3(BJ)'s values are less sure, since the program warned of the bound precursor and the layer alone (dispersion reference change)."]}, "reactions": [{"sort": "exchange of its Cl with the face's O–H", "equation": "O–H* + HfCl₄ → O–HfCl₃* + HCl", "outcome": "DFT converged a saddle.", "doubts": ["Some of these results are doubtful; see the notes after them."], "values": [{"quantity": "energy of the saddle, from the layer and the gas apart", "eV": {"r²SCAN+rVV10": -0.49, "HSE06-D3(BJ)": -0.4, "optB88-vdW": -0.67, "rev-vdW-DF2": -0.38, "ωB97M-V": -0.48}, "agreement": "The slab's 5 methods with dispersion agree on the sign, and span 0.29 eV, or 59% of r²SCAN+rVV10's value."}, {"quantity": "barrier, from the bound precursor to the saddle", "eV": {"r²SCAN+rVV10": 0.69, "HSE06-D3(BJ)": 0.69, "optB88-vdW": 0.61, "rev-vdW-DF2": 0.59, "ωB97M-V": 0.76}, "agreement": "The slab's 5 methods with dispersion span 0.17 eV, or 25% of r²SCAN+rVV10's value."}, {"quantity": "that top less the same reaction's on the clean face, each from its own reactants apart, in its own cell and at its own best site, which needn't be the same one", "eV": {"r²SCAN+rVV10": 0.19, "HSE06-D3(BJ)": 0.11, "optB88-vdW": -0.01, "rev-vdW-DF2": 0.11, "ωB97M-V": -0.04}, "agreement": "The slab's 5 methods with dispersion disagree on the sign, and span 0.23 eV, or 121% of r²SCAN+rVV10's value."}, {"quantity": "reaction energy with all the products on the surface, from the layer and the gas apart", "eV": {"r²SCAN+rVV10": -0.55, "HSE06-D3(BJ)": -0.38, "optB88-vdW": -0.73, "rev-vdW-DF2": -0.46, "ωB97M-V": -0.44}, "agreement": "The slab's 5 methods with dispersion agree on the sign, and span 0.35 eV, or 64% of r²SCAN+rVV10's value."}, {"quantity": "reaction energy with its last product in the gas, from the layer and the gas apart", "eV": {"r²SCAN+rVV10": -0.21, "HSE06-D3(BJ)": -0.05, "optB88-vdW": -0.37, "rev-vdW-DF2": -0.16, "ωB97M-V": -0.24}, "agreement": "The slab's 5 methods with dispersion agree on the sign, and span 0.32 eV, or 152% of r²SCAN+rVV10's value."}], "notes": ["HSE06-D3(BJ)'s values are less sure, since the program warned of the reaction's top, the products on the surface, the surface without what leaves and the layer alone (dispersion reference change)."], "states": [{"state": "the reaction's top", "energy_eV": -0.49, "lengths_Å": {"H102–Cl143": 1.31, "Hf142–O3": 1.99, "O8–H102": 2.18, "Hf142–Cl143": 2.87}, "height_of_its_Hf_above_the_undisturbed_layer's_highest_heavy_atom_Å": -2.4, "bonded_neighbours_Å": {"O3": "Mo13 1.85, Hf142 1.99", "O8": "Mo13 1.71", "H102": "Cl143 1.31", "Hf142": "O3 1.99, O96 2.31, Cl145 2.34, Cl144 2.34, Cl146 2.35, Cl143 2.87", "Cl143": "H102 1.31, Hf142 2.87"}, "bader_charges_e": {"O3": -1.13, "O8": -0.85, "H102": 0.4, "Hf142": 2.53, "Cl143": -0.37}, "gap_eV": {"r²SCAN+rVV10": 1.98, "HSE06-D3(BJ)": 2.8}, "dipole_e_Å": 0.69}, {"state": "the products on the surface", "energy_eV": -0.55, "lengths_Å": {"H102–Cl143": 1.36, "Hf142–O3": 1.99, "O8–H102": 2.88, "Hf142–Cl143": 2.82}, "height_of_its_Hf_above_the_undisturbed_layer's_highest_heavy_atom_Å": -2.4, "bonded_neighbours_Å": {"O3": "Mo13 1.84, Hf142 1.99", "O8": "Mo13 1.70", "H102": "Cl143 1.36", "Hf142": "O3 1.99, O96 2.30, Cl144 2.35, Cl145 2.35, Cl146 2.35, Cl143 2.82", "Cl143": "H102 1.36, Hf142 2.82"}, "bader_charges_e": {"O3": -1.12, "O8": -0.83, "H102": 0.46, "Hf142": 2.54, "Cl143": -0.46}, "gap_eV": {"r²SCAN+rVV10": 1.89, "HSE06-D3(BJ)": 2.68}, "dipole_e_Å": 0.64}, {"state": "the surface without what leaves", "energy_eV": -0.21, "lengths_Å": {"Hf142–O3": 1.92}, "height_of_its_Hf_above_the_undisturbed_layer's_highest_heavy_atom_Å": -2.6, "bonded_neighbours_Å": {"O3": "Mo13 1.89, Hf142 1.92", "O8": "Mo13 1.69", "Hf142": "O3 1.92, O96 2.21, Cl146 2.34, Cl144 2.35, Cl145 2.37"}, "bader_charges_e": {"O3": -1.14, "O8": -0.8, "Hf142": 2.53}, "gap_eV": {"r²SCAN+rVV10": 2.0, "HSE06-D3(BJ)": 2.81}, "dipole_e_Å": 0.71}], "positions_Å": {"the reaction's top": "O3 6.61 4.79 18.24; O8 7.27 7.41 18.35; Mo13 8.01 5.94 17.88; O96 5.41 4.64 15.88; H102 5.09 7.36 18.31; Hf142 4.81 3.97 18.01; Cl143 4.20 6.63 18.93; Cl144 4.34 3.47 20.26; Cl145 5.42 1.82 17.33; Cl146 2.64 4.15 17.11"}, "notes_on_the_results": {"doubts": ["Its saddle wasn't followed down to the reactants and the products.", "The search drew one of the face's own O atoms 2.7 Å up, and the energies include that. No barrier to that was calculated.", "The search drew one of the face's own O atoms 2.8 Å up in the products, and the energies include that. No barrier to that was calculated."]}}, {"sort": "an attack across the Si–O bond that anchors the inhibitor", "equation": "O–[C₃H₉Si]* + HfCl₄ → O–HfCl₃* + [C₃H₉Si]Cl", "outcome": "DFT converged a saddle, which in the learned potential leads from the whole precursor to the products. On the way in between the inhibitors, the potential found no hump that lay above both its own top of the reaction and a level 1.1 eV under the gas.", "values": [{"quantity": "energy of the saddle, from the layer and the gas apart", "eV": {"r²SCAN+rVV10": 0.65, "HSE06-D3(BJ)": 0.6, "optB88-vdW": 0.45, "rev-vdW-DF2": 0.69, "ωB97M-V": 0.71}, "agreement": "The slab's 5 methods with dispersion agree on the sign, and span 0.26 eV, or 40% of r²SCAN+rVV10's value."}, {"quantity": "barrier, from the bound precursor to the saddle", "eV": {"r²SCAN+rVV10": 1.83, "HSE06-D3(BJ)": 1.69, "optB88-vdW": 1.73, "rev-vdW-DF2": 1.66, "ωB97M-V": 1.95}, "agreement": "The slab's 5 methods with dispersion span 0.29 eV, or 16% of r²SCAN+rVV10's value."}, {"quantity": "reaction energy with all the products on the surface, from the layer and the gas apart", "eV": {"r²SCAN+rVV10": -0.75, "HSE06-D3(BJ)": -0.75, "optB88-vdW": -0.79, "rev-vdW-DF2": -0.57, "ωB97M-V": -0.73}, "agreement": "The slab's 5 methods with dispersion agree on the sign, and span 0.22 eV, or 29% of r²SCAN+rVV10's value."}, {"quantity": "reaction energy with its last product in the gas, from the layer and the gas apart", "eV": {"r²SCAN+rVV10": -0.05, "HSE06-D3(BJ)": -0.05, "optB88-vdW": 0.04, "rev-vdW-DF2": -0.01, "ωB97M-V": 0.04}, "agreement": "The slab's 5 methods with dispersion disagree on the sign, and span 0.09 eV, about a value near zero."}], "notes": ["HSE06-D3(BJ)'s values are less sure, since the program warned of the reaction's top, the products on the surface, the surface without what leaves and the layer alone (dispersion reference change)."], "states": [{"state": "the reaction's top", "energy_eV": 0.65, "lengths_Å": {"Si116–Cl143": 2.54, "Hf142–O99": 3.66, "Si116–O99": 2.13, "Hf142–Cl143": 2.54}, "height_of_its_Hf_above_the_undisturbed_layer's_highest_heavy_atom_Å": -1.2, "bonded_neighbours_Å": {"O99": "Mo57 1.95, Mo17 2.15, Si116 2.13", "Si116": "C125 1.85, C121 1.86, C117 1.89, O99 2.13, Cl143 2.54", "Hf142": "O10 2.03, Cl144 2.31, Cl145 2.35, Cl146 2.35, Cl143 2.54", "Cl143": "Hf142 2.54, Si116 2.54"}, "bader_charges_e": {"O99": -1.2, "Si116": 2.87, "Hf142": 2.49, "Cl143": -0.69}, "gap_eV": {"r²SCAN+rVV10": 1.85, "HSE06-D3(BJ)": 2.64}, "dipole_e_Å": 0.75}, {"state": "the products on the surface", "energy_eV": -0.75, "lengths_Å": {"Si116–Cl143": 2.16, "Hf142–O99": 2.12, "Si116–O99": 4.33, "Hf142–Cl143": 2.83}, "height_of_its_Hf_above_the_undisturbed_layer's_highest_heavy_atom_Å": -1.1, "bonded_neighbours_Å": {"O99": "Mo57 2.01, Mo17 2.09, Hf142 2.12", "Si116": "C121 1.84, C125 1.85, C117 1.85, Cl143 2.16", "Hf142": "O99 2.12, O10 2.18, Cl146 2.33, Cl145 2.36, Cl144 2.36, Cl143 2.83", "Cl143": "Si116 2.16, Hf142 2.83"}, "bader_charges_e": {"O99": -1.19, "Si116": 2.93, "Hf142": 2.53, "Cl143": -0.78}, "gap_eV": {"r²SCAN+rVV10": 2.16, "HSE06-D3(BJ)": 2.97}, "dipole_e_Å": 0.66}, {"state": "the surface without what leaves", "energy_eV": -0.05, "lengths_Å": {"Hf142–O99": 2.02}, "height_of_its_Hf_above_the_undisturbed_layer's_highest_heavy_atom_Å": -1.1, "bonded_neighbours_Å": {"O99": "Hf142 2.02, Mo57 2.04, Mo17 2.11", "Hf142": "O99 2.02, O10 2.22, Cl146 2.33, Cl145 2.34, Cl144 2.34"}, "bader_charges_e": {"O99": -1.2, "Hf142": 2.51}, "gap_eV": {"r²SCAN+rVV10": 2.2, "HSE06-D3(BJ)": 3.03}, "dipole_e_Å": 0.48}]}], "not_searched": ["The clean face's reaction HfCl₄ → HfCl₃* + Cl* wasn't searched here."], "rates": {"celsius": [150, 250, 350], "gas_pressure_Pa": 10, "log10_collisions_with_a_site_per_second": [4.2, 4.1, 4.1], "the_whole_molecule": {"vibrations": "estimated", "entropy_of_adsorption_J_per_mol_K_at_250_C_and_1_bar": -175, "desorption": {"log10_prefactor_per_second_at_250_C": 17.0, "arrhenius_activation_energy_eV_at_250_C": {"r²SCAN+rVV10": 1.13, "rev-vdW-DF2": 0.92, "optB88-vdW": 1.22, "HSE06-D3(BJ)": 1.04, "ωB97M-V": 1.18}, "log10_rate_constant_per_second": {"r²SCAN+rVV10": [3.5, 6.1, 7.9], "rev-vdW-DF2": [6.1, 8.2, 9.6], "optB88-vdW": [2.4, 5.2, 7.1], "HSE06-D3(BJ)": [4.6, 7.0, 8.6], "ωB97M-V": [2.9, 5.6, 7.4], "spread": [3.7, 3.0, 2.5]}}, "log10_share_of_sites_taken_if_it_did_not_react": {"r²SCAN+rVV10": [-0.1, -2.0, -3.8], "rev-vdW-DF2": [-1.9, -4.1, -5.5], "optB88-vdW": [0.0, -1.2, -3.0], "HSE06-D3(BJ)": [-0.6, -2.9, -4.5], "ωB97M-V": [0.0, -1.5, -3.4], "spread": [1.9, 2.9, 2.5]}}, "reactions": [{"equation": "O–H* + HfCl₄ → O–HfCl₃* + HCl", "vibrations": "calculated and from the clean face and estimated", "over_its_transition_state_from_the_bound_molecule": {"log10_prefactor_per_second_at_250_C": 13.1, "arrhenius_activation_energy_eV_at_250_C": {"r²SCAN+rVV10": 0.68, "rev-vdW-DF2": 0.58, "optB88-vdW": 0.6, "HSE06-D3(BJ)": 0.68, "ωB97M-V": 0.75}, "log10_rate_constant_per_second": {"r²SCAN+rVV10": [5.0, 6.5, 7.6], "rev-vdW-DF2": [6.2, 7.5, 8.4], "optB88-vdW": [6.0, 7.3, 8.3], "HSE06-D3(BJ)": [5.0, 6.6, 7.6], "ωB97M-V": [4.2, 5.9, 7.1], "spread": [2.0, 1.6, 1.3]}}, "log10_reverse_rate_constant_per_second": {"r²SCAN+rVV10": [12.2, 12.3, 12.4], "rev-vdW-DF2": [12.0, 12.2, 12.3], "optB88-vdW": [12.1, 12.3, 12.4], "HSE06-D3(BJ)": ["at once", "at once", "at once"], "ωB97M-V": ["at once", "at once", "at once"]}, "desorption_of_its_by_product": {"log10_rate_constant_per_second": {"r²SCAN+rVV10": [12.5, "at once", "at once"], "rev-vdW-DF2": ["at once", "at once", "at once"], "optB88-vdW": [12.1, 12.8, "at once"], "HSE06-D3(BJ)": [12.6, "at once", "at once"], "ωB97M-V": ["at once", "at once", "at once"]}}, "log10_chance_that_a_colliding_molecule_reacts_before_it_leaves": {"r²SCAN+rVV10": [0.0, -0.2, -0.5], "rev-vdW-DF2": [-0.3, -0.8, -1.2], "optB88-vdW": [0.0, 0.0, 0.0], "HSE06-D3(BJ)": [-0.5, -0.9, -1.2], "ωB97M-V": [-0.1, -0.3, -0.7], "spread": [0.5, 0.9, 1.2]}, "log10_rate_per_site_per_second_if_it_were_the_only_reaction": {"r²SCAN+rVV10": [4.0, 3.9, 3.6], "rev-vdW-DF2": [3.9, 3.3, 2.9], "optB88-vdW": [4.1, 4.1, 4.0], "HSE06-D3(BJ)": [3.5, 3.2, 2.9], "ωB97M-V": [3.6, 3.8, 3.4], "spread": [0.6, 0.9, 1.1]}}, {"equation": "O–[C₃H₉Si]* + HfCl₄ → O–HfCl₃* + [C₃H₉Si]Cl, where the inhibitor's group is in square brackets", "vibrations": "estimated", "over_its_transition_state_from_the_bound_molecule": {"log10_prefactor_per_second_at_250_C": 13.1, "log10_rate_constant_per_second": {"r²SCAN+rVV10": [-9.2, -5.0, -2.1], "rev-vdW-DF2": [-7.2, -3.3, -0.7], "optB88-vdW": [-8.0, -4.0, -1.2], "HSE06-D3(BJ)": [-7.6, -3.6, -0.9], "ωB97M-V": [-10.6, -6.1, -3.0], "spread": [3.4, 2.8, 2.3]}}, "log10_rate_per_site_per_second_if_it_were_the_only_reaction": {"r²SCAN+rVV10": [-9.3, -7.0, -5.9], "rev-vdW-DF2": [-9.1, -7.4, -6.2], "optB88-vdW": [-8.0, -5.1, -4.3], "HSE06-D3(BJ)": [-8.2, -6.5, -5.5], "ωB97M-V": [-10.6, -7.6, -6.4], "spread": [2.6, 2.5, 2.1]}}]}, "notes_on_the_results": {"doubts": ["D3's coefficients for Mo switch near these structures, by a step of about 0.18 eV for each such atom, so HSE06-D3(BJ)'s values are less sure."]}}, "run_times": ["annealing of the layer with the learned potential PET-MAD and D3(BJ), 2 runs (141 to 153 atoms): 418 to 856 s each on 16 vCPUs (AMD EPYC).", "search for the precursor's poses on the layer with the learned potential PET-MAD and D3(BJ), 2 runs (146 to 158 atoms): 866 to 1,665 s each on 16 vCPUs (AMD EPYC).", "search for the precursor's reaction in the layer with the learned potential PET-MAD and D3(BJ), 4 runs (146 to 158 atoms): 2,371 to 2,918 s each on 16 vCPUs (AMD EPYC, Intel Xeon).", "r²SCAN+rVV10 relaxation of a molecule in the DFT code, with the learned potential PET-MAD choosing the steps, 4 runs (2 to 14 atoms): 15 to 95 s each on 8 vCPUs (AMD EPYC, Intel Xeon).", "r²SCAN+rVV10 single point of a molecule in the DFT code, with a search for lower electronic states, 4 runs (2 to 14 atoms): 16 to 100 s each on 8 vCPUs (AMD EPYC, Intel Xeon).", "r²SCAN+rVV10 relaxation, with the learned potential PET-MAD choosing the steps, 21 runs (132 to 158 atoms): 25 to 1,034 s each on 16 vCPUs (AMD EPYC, Intel Xeon).", "anneals by molecular dynamics, and relaxations with a learned potential, and not DFT, 6 runs (146 to 158 atoms): 60 to 199 s each on one shared H100.", "r²SCAN+rVV10 single point, with a search for lower electronic states, 15 runs (132 to 158 atoms): 183 to 1,450 s each on 16 vCPUs (AMD EPYC, Intel Xeon).", "r²SCAN+rVV10 held relaxation, with the learned potential PET-MAD choosing the steps, 2 runs (158 atoms): 129 to 167 s each on 16 vCPUs (AMD EPYC, Intel Xeon).", "r²SCAN+rVV10 search for a saddle in the DFT code, with the learned potential PET-MAD choosing the steps, 5 runs (146 to 158 atoms): 148 to 2,639 s each on 16 vCPUs (AMD EPYC, Intel Xeon).", "rev-vdW-DF2 single point, with a search for lower electronic states, 2 runs (141 to 153 atoms): 49 to 77 s each on 16 vCPUs (AMD EPYC).", "optB88-vdW single point, with a search for lower electronic states, 2 runs (141 to 153 atoms): 49 to 195 s each on 16 vCPUs (AMD EPYC, Intel Xeon).", "HSE06-D3(BJ) single point, with a search for lower electronic states, 2 runs (141 to 153 atoms): 25 to 27 s each on one H100.", "ωB97M-V single point, with a search for lower electronic states, 2 runs (141 to 153 atoms): 47 to 66 s each on one H100.", "rev-vdW-DF2 single point of a molecule in the DFT code, with a search for lower electronic states, 4 runs (2 to 14 atoms): 15 to 53 s each on 8 vCPUs (AMD EPYC, Intel Xeon).", "optB88-vdW single point of a molecule in the DFT code, with a search for lower electronic states, 4 runs (2 to 14 atoms): 11 to 248 s each on 8 vCPUs (AMD EPYC, Intel Xeon).", "HSE06-D3(BJ) single point of a molecule in the DFT code, with a search for lower electronic states, 4 runs (2 to 14 atoms): 14 to 46 s each on 8 vCPUs (AMD EPYC, Intel Xeon).", "ωB97M-V single point of a molecule in the DFT code, with a search for lower electronic states, 4 runs (2 to 14 atoms): 35 to 714 s each on 8 vCPUs (AMD EPYC, Intel Xeon).", "rev-vdW-DF2 single points on 6 structures in the DFT code, with a search for lower electronic states (158 atoms): 632 s on 16 vCPUs (Intel Xeon).", "optB88-vdW single points on 6 structures in the DFT code, with a search for lower electronic states (158 atoms): 1,005 s on 16 vCPUs (Intel Xeon).", "HSE06-D3(BJ) single points on 6 structures in the DFT code, with a search for lower electronic states (158 atoms): 157 s on one H100.", "a run of the DFT code that needed more memory (158 atoms): 4,217 s on 16 vCPUs (Intel Xeon).", "ωB97M-V single points on 6 structures in the DFT code, with a search for lower electronic states (158 atoms): 6,095 s on 32 vCPUs (AMD EPYC).", "rev-vdW-DF2 single points on 7 structures in the DFT code, with a search for lower electronic states (146 atoms): 1,357 s on 16 vCPUs (Intel Xeon).", "optB88-vdW single points on 7 structures in the DFT code, with a search for lower electronic states (146 atoms): 1,288 s on 16 vCPUs (Intel Xeon).", "HSE06-D3(BJ) single points on 7 structures in the DFT code, with a search for lower electronic states (146 atoms): 192 s on one H100.", "ωB97M-V single points on 7 structures in the DFT code, with a search for lower electronic states (146 atoms): 11,796 s on 16 vCPUs (AMD EPYC).", "r²SCAN+rVV10 force constants by finite differences in the DFT code, 2 runs (141 to 146 atoms): 1,251 to 2,065 s each on 16 vCPUs (Intel Xeon).", "r²SCAN+rVV10 force constants by finite differences in the DFT code (5 atoms): 127 s on 8 vCPUs (AMD EPYC)."]}